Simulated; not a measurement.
{"formula": "Cr2O5", "space_group": "P2_12_12_1", "property": "a calculation that gave no result", "of": {"calculation": "magnetocrystalline anisotropy", "settings": {"functional": "r2SCAN", "self-consistent": false}}, "method": {"name": "magnetocrystalline anisotropy, for the crystal as relaxed in r²SCAN+U (U = 1 eV on Cr)", "program": "dft"}, "notes": ["The remaining notes are on the crystal's structure and ground state.", "r²SCAN+U can choose the wrong magnetic order, or give one to a crystal that really has none."], "caution": "The crystal's structure or ground state is in some doubt; see the notes after the results.", "structure": {"cell": {"a": 4.854, "b": 8.609, "c": 9.212}, "sites": [["Cr", "4a", 0.1023, 0.03, 0.2798], ["Cr", "4a", 0.1166, 0.6573, 0.911], ["O", "4a", 0.038, 0.0089, 0.455], ["O", "4a", 0.0786, 0.3144, 0.5194], ["O", "4a", 0.1809, 0.1037, 0.7268], ["O", "4a", 0.1844, 0.5166, 0.3135], ["O", "4a", 0.2298, 0.2051, 0.259]], "relaxed_in": "r²SCAN+U (U = 1 eV on Cr)", "starting_structure": "a calculated one from the Materials Project"}, "ground_state": {"method": "r²SCAN+U", "program": "dft", "energy_above_hull_meV_per_atom": 60, "magnetic_order": "ferromagnetic", "kind_of_order_is_decided_in_this_method": false}, "notes_on_the_results": {"notes": ["The anisotropy is not settled, since the spins' response to spin–orbit coupling comes out unstable. An unstable response may be the method's fault, or the calculated collinear order may be no minimum.", "The remaining notes are on the crystal's structure and ground state.", "The magnetic order is undecided, since the lowest states are too close to rank with confidence.", "In our tests on oxides of tetravalent or pentavalent Cr, so narrow a gap in r²SCAN with a U was typically a quarter of HSE06's. So it may be several times too narrow, though the only one that we could set against measurement was too wide."]}, "run_times": {"this_calculation": ["r²SCAN single point with force-theorem magnetic anisotropy, stopped by an error, 3 runs (28 atoms, 54 k-points, spin-polarised): 1.7 to 3.0 min each on 16 vCPUs (AMD EPYC), summing to 6.6 min."]}}